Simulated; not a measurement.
{"formula": "RhTe6I3", "space_group": "R-3c", "property": "point defect", "of": {"defect": "Te vacancy"}, "method": {"name": "HSE06 supercell at one k-point, with the atoms held where r²SCAN+rVV10 left them after a search in PBEsol, and corrected for its size", "program": "VASP 6.6.1, with our DFT code for the band gap and the permittivities, and pydefect 0.10.1 for the correction", "known_error": "Seven anion vacancies' levels were 0.5 eV from measured ones on average."}, "notes": ["Charges from +2 to −2 were calculated, in a supercell of 60 atoms whose images lie 10.0 Å apart. There, at one mean-value k-point, away from Γ, VASP relaxed 18 defect structures with PBEsol, and then, with r²SCAN+rVV10, the best at each charge that the defect held. A relaxation stops, often at its first step in the second functional, once it is predicted to gain under 4 meV more in the first or 8 meV in the second, and that gain is counted. One that runs out of steps may have up to 50 meV left. The size correction (after Kumagai and Oba) uses a static permittivity of 14 to 43 by axis.", "Only the nearest neighbours are listed, so longer bonds may be left out.", "The remaining notes are on the crystal's structure and ground state.", "Without spin–orbit coupling, a narrow gap in r²SCAN+rVV10 of a compound of Sb, Te, Hg or Tl can be too wide as well as too narrow.", "With spin–orbit coupling a gap in r²SCAN+rVV10 is usually too narrow, so it needn't be nearer the real one than the gap without."], "caution": "Some of these results are doubtful; see the notes after them.", "values": {"host_band_gap_eV": 1.43, "stable_charges": [2, 1, 0, -2], "further_charges_may_be_stable": true, "transition_levels": [{"charges": "+2/+1", "above_valence_band_eV": 0.28, "below_conduction_band_eV": 1.15}, {"charges": "+1/0", "above_valence_band_eV": 0.61, "below_conduction_band_eV": 0.82}, {"charges": "0/-2", "above_valence_band_eV": 1.38, "below_conduction_band_eV": 0.05}]}, "structure": {"cell": {"a": 15.436, "c": 9.989}, "sites": [["Rh", "6a", 0, 0, 0.25], ["Te", "36f", 0.0679, 0.1635, 0.095], ["I", "18e", 0.7319, 0, 0.25]], "relaxed_in": "r²SCAN+rVV10", "starting_structure": "a calculated one from the Materials Project"}, "ground_state": {"method": "r²SCAN+rVV10", "program": "our DFT code", "energy_above_hull_meV_per_atom": 0, "magnetic_order": "none"}, "notes_on_the_results": {"notes": ["VASP then ran HSE06 on five of the defect's structures and on the perfect cell, with the atoms held. Those are the states that were stable in r²SCAN or might become so, and the hybrid hasn't tested any other charge. The valence-band top is the perfect cell's highest level, moved by r²SCAN's step from its k-point to the true top, and the gap of 1.4 eV is HSE06's by our DFT code. These values leave out spin–orbit coupling, which narrows the ground state's gap by 0.11 eV.", "As the Fermi level rises through the gap, the defect's charge goes from +2 to +1, then 0, then −2. (+2/+1) lies 0.28 eV above the valence-band top and 1.15 eV below the conduction-band bottom. (+1/0) lies 0.61 eV above the valence-band top and 0.82 eV below the conduction-band bottom. (0/−2) lies 1.38 eV above the valence-band top and 0.05 eV below the conduction-band bottom. It takes more than one electron at once, but there the charge −1 lies 0.09 eV higher, so near that a negative U isn't shown.", "Counting from the valence-band top, the study from r²SCAN+rVV10's energies, in the same gap, has (+2/+1) at 0.29 eV; (+1/0) at 0.65 eV; (0/−2) at 1.26 eV.", "At a charge of 0, one I atom nearby moves 2.4 Å, into the empty site, and then has 1 Rh at 2.76 Å and 1 Te at 3.05 Å. At a charge of +1, with one unpaired electron and 57% of the atoms' spin on one Te, one I atom nearby moves 2.5 Å, into the empty site, and then has 1 Rh at 2.76 Å and 1 Te at 3.09 Å. At a charge of −2, one Te atom nearby moves 1.0 Å, to lie between two empty sites, and then has 1 Te at 2.77 Å and 2 Rh at 2.79 to 3.06 Å. At a charge of +2, one I atom nearby moves 3.0 Å, into the empty site, and then has 1 Rh at 2.74 Å and 1 Te at 3.19 Å.", "That near the valence-band top, and at so high a charge, (+2/+1) may not lie in the gap at all, given the error of the correction for the cell's size. That near the conduction-band bottom, and at so high a charge, (0/−2) may not lie in the gap at all, given the error of the correction for the cell's size.", "The remaining notes are on the crystal's structure and ground state.", "The ground state's band edges weren't searched for again with spin–orbit coupling, so its gap with that may be too wide."]}, "run_times": {"this_property": ["Our DFT code, r²SCAN single point, 2 runs (20 atoms): 26 s (3×3×3 k-mesh) and 47 s (4×4×4 k-mesh) on 4 vCPUs (AMD EPYC).", "Our DFT code, r²SCAN single point with band energies, 2 runs (20 atoms, 3×3×3 k-mesh): 15 s (bands at 25 k-points) and 18 s (bands at 37 k-points) on 16 vCPUs (AMD EPYC).", "Our DFT code, r²SCAN single point with band energies (20 atoms, 3×3×3 k-mesh, bands at 4 k-points): 22 s on 4 vCPUs (Intel Xeon).", "Our DFT code, HSE06 single point with band energies (20 atoms, 3×3×3 k-mesh, bands at 5 k-points): 4.5 min on 32 vCPUs (Intel Xeon).", "Our DFT code, r²SCAN DFPT Γ-point phonons, permittivity and Born charges with their ground state (20 atoms, 32 k-points, 250-point k-mesh for the density and further k-points of its own for the field's response): 5.4 min on 16 vCPUs (AMD EPYC).", "pydefect, finite-size charge corrections, 22 runs: 2 to 3 s each on 4 vCPUs (AMD EPYC), summing to 56 s.", "Its runs, timed or not, include those on the perfect crystal, and the semilocal search for the defect's structures."]}}